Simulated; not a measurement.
{"formula": "La2PdPt4Ga3", "space_group": "P-4m2", "property": "relaxed structure and formation energy", "method": {"name": "r²SCAN", "program": "our DFT code", "known_error": "On alloys and other crystals with few anions or none in our tests, it missed measured formation enthalpies by 0.05 eV per atom and volumes by 1.5% on average. Its competing phases and elements may have used any of our builds. Put on one zero, their energies agreed within 0.13 meV per atom in nine of ten, but about one magnetic run in fifty ended in another state."}, "notes": ["A learned potential took the relaxation's first steps, and DFT finished it. No distortion of lower symmetry was looked for, except any that an order of spins or orbitals brings, so the crystal may be unstable against one.", "The values with spin–orbit coupling rest on a further run, with no atom moved. All the others leave it out. In our tests on six compounds, our DFT code and VASP differed by 0.01 eV per atom on average in the coupling's effect on the formation energy.", "The hull is built from a list of measured and predicted phases of these elements, in the same method. Most of those were relaxed by a learned potential and then loosely by DFT, which in a few left the potential's cell as it was.", "In our tests the cohesive energies of 22 transition metals missed by 0.4 eV per atom on average, and a compound carries its elements' errors in proportion.", "The states at the Fermi level are averaged over about 0.1 eV.", "A label such as Pt1 counts that element's sites, in the structure's order.", "The formation energy is relative to double hcp La, fcc Pd (ferromagnetic in r²SCAN, unlike the real metal; the moments lower that metal by about 10 meV per Pd atom), fcc Pt and α-Ga.", "Our list of phases has no other structure of this formula, so none was compared."], "structure": {"cell": {"a": 4.144, "c": 11.303}, "sites": [["La", "2g", 0, 0.5, 0.242], ["Pd", "1a", 0, 0, 0], ["Pt", "1c", 0.5, 0.5, 0.5], ["Pt", "1d", 0, 0, 0.5], ["Pt", "2g", 0, 0.5, 0.8477], ["Ga", "1b", 0.5, 0.5, 0], ["Ga", "2g", 0, 0.5, 0.6272]], "relaxed_in": "r²SCAN", "before_relaxation": {"source": "a calculated one from the Alexandria database", "space_group": "P-4m2", "cell": {"a": 4.139, "c": 11.554}, "sites": [["La", "2g", 0, 0.5, 0.24], ["Pd", "1a", 0, 0, 0], ["Pt", "1c", 0.5, 0.5, 0.5], ["Pt", "1d", 0, 0, 0.5], ["Pt", "2g", 0, 0.5, 0.8443], ["Ga", "1b", 0.5, 0.5, 0], ["Ga", "2g", 0, 0.5, 0.6276]]}}, "values": {"formation_energy_eV_per_atom": -1.013, "energy_above_hull_meV_per_atom": 37, "cohesive_energy_eV_per_atom": 5.33, "band_gap_eV": 0.0, "states_at_fermi_level_per_eV_per_atom": 0.39, "unenhanced_sommerfeld_coefficient_mJ_per_K2_per_mol_of_atoms": 0.93, "density_g_per_cm3": 11.75, "volume_Å3_per_atom": 19.42, "magnetic_order": "none", "formation_energy_with_spin_orbit_eV_per_atom": -0.992, "band_gap_with_spin_orbit_eV": 0.0, "states_at_fermi_level_with_spin_orbit_per_eV_per_atom": 0.4, "dimensions_of_bonding": 3, "is_polar": false, "nearest_neighbours_Å": {"Pt–Ga": 2.49, "Pd–Pt": 2.69, "La–Pt": 3.1}, "neighbours": {"La": "8 Pt (4 at 3.10 and 4 at 3.58 Å), 6 Ga (4 at 3.28 and 2 at 3.43 Å) and 2 Pd at 3.43 Å", "Pd": "4 Pt at 2.69 Å, 4 Ga at 2.93 Å and 4 La at 3.43 Å [distorted cuboctahedron]", "Pt1 and Pt2": "4 Ga at 2.52 Å, 4 Pt at 2.93 Å and 4 La at 3.58 Å [distorted cuboctahedron]", "Pt3": "3 Ga (1 at 2.49 and 2 at 2.69 Å), 2 Pd at 2.69 Å and 4 La at 3.10 Å", "Ga1": "4 Pt at 2.69 Å, 4 Pd at 2.93 Å and 4 La at 3.43 Å [distorted cuboctahedron]", "Ga2": "5 Pt (1 at 2.49 and 4 at 2.52 Å) and 4 La at 3.28 Å"}, "lowest_mixture_of_other_formulas": [{"formula": "LaPdPt2Ga2", "space_group": "P-3m1", "share_of_atoms": 0.6, "formation_energy_eV_per_atom": -1.002, "structure_is_from": "Alexandria"}, {"formula": "LaPt2Ga", "space_group": "Pnma", "share_of_atoms": 0.4, "formation_energy_eV_per_atom": -1.121, "structure_is_from": "Alexandria"}], "energy_above_that_mixture_meV_per_atom": 37}, "notes_on_the_results": {"notes": ["No lower state came from starting with parallel spins."]}, "run_times": {"relaxation_and_ground_state": ["The learned potential PET-MAD, first guess at the structure, which DFT may not use (10 atoms): 10 s on 4 vCPUs (AMD EPYC).", "Our DFT code, r²SCAN single point, 5 runs (10 atoms): from 15 s (196 k-points, light settings) to 30 s (432 k-points) on 4 vCPUs (AMD EPYC), summing to 1.9 min.", "Our DFT code, r²SCAN relaxation (10 atoms, 196 k-points, 5 steps): 35 s on 4 vCPUs (AMD EPYC).", "Our DFT code, r²SCAN single point with band energies (10 atoms, 256 k-points, bands at 121 k-points): 13 s on 16 vCPUs (AMD EPYC).", "Our DFT code, r²SCAN single point with density of states (10 atoms, 147 k-points, 1,176-point k-mesh for the density of states): 15 s on 16 vCPUs (AMD EPYC).", "Our DFT code, r²SCAN+SOC single point with density of states (10 atoms, 147 k-points, 1,176-point k-mesh for the density of states): 54 s on 16 vCPUs (AMD EPYC).", "Together these used 32 vCPU-minutes."]}}